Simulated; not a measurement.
{"formula": "Sr2CuGaO3S", "space_group": "P4/nmm", "property": "dielectric response", "method": {"name": "r²SCAN perturbation theory, at 0 K", "program": "dft", "known_error": "In our tests against measurements, in r²SCAN, electronic permittivities under 5, in transition metals' compounds, were typically 10% off (4 crystals), and static ones under 20 were 4% off (85, mostly measured at room temperature)."}, "notes": ["In our tests on crystals that have gaps under 1.5 eV and no Pb or Bi, the electronic permittivity was up to 40% off.", "Our six compounds of Cu had electronic permittivities 15 to 38% too high.", "The indices and the reflectance, at normal incidence, hold well below the gap and above the vibrations, and the polarisability is by Clausius and Mossotti's relation. A single permittivity is a mean over directions, and the single index and the reflectance follow from the mean electronic permittivity. The principal indices are listed lowest first, and the birefringence is their spread.", "Tensors have x along a and y in the plane of a and b, and a Born tensor is that of the atom at its site's listed position, with a row for each direction of the field. An element's sites are numbered in the structure's order.", "The listed frequencies are harmonic, at Γ and transverse, with each degenerate set given once. Stability away from Γ wasn't calculated.", "The remaining notes are on the crystal's structure and ground state.", "r²SCAN puts Cu's and Ag's filled d levels too high, so such a compound's gap is typically 0.8 to 1.5 eV too narrow, and can close."], "caution": "Some of these results are doubtful; see the notes after them.", "structure": {"origin_choice": 2, "cell": {"a": 3.858, "c": 15.749}, "sites": [["Sr", "2c", 0.25, 0.25, 0.1843], ["Sr", "2c", 0.25, 0.25, 0.4133], ["Cu", "2a", 0.75, 0.25, 0], ["Ga", "2c", 0.25, 0.25, 0.6884], ["O", "2c", 0.25, 0.25, 0.5693], ["O", "4f", 0.75, 0.25, 0.2884], ["S", "2c", 0.25, 0.25, 0.9099]], "relaxed_in": "r²SCAN", "starting_structure": "a calculated one from the Materials Project"}, "values": {"static_permittivity": 15.1, "electronic_permittivity": 4.88, "ionic_permittivity": 10.2, "refractive_index": 2.21, "principal_refractive_indices": [2.137, 2.245, 2.245], "birefringence": 0.108, "reflectance_below_the_gap": 0.142, "electronic_polarisability_Å3_per_formula_unit": 15.8, "static_permittivity_tensor": [[16.0, 0, 0], [0, 16.0, 0], [0, 0, 13.2]], "electronic_permittivity_tensor": [[5.04, 0, 0], [0, 5.04, 0], [0, 0, 4.57]], "born_charges_e": [{"site": "Sr1", "mean": 2.5, "tensor": [[2.44, 0, 0], [0, 2.44, 0], [0, 0, 2.64]]}, {"site": "Sr2", "mean": 2.66, "tensor": [[2.36, 0, 0], [0, 2.36, 0], [0, 0, 3.28]]}, {"site": "Cu", "mean": 0.73, "tensor": [[0.93, 0, 0], [0, 0.93, 0], [0, 0, 0.32]]}, {"site": "Ga", "mean": 3.3, "tensor": [[3.45, 0, 0], [0, 3.45, 0], [0, 0, 2.99]]}, {"site": "O1", "mean": -2.44, "tensor": [[-2.0, 0, 0], [0, -2.0, 0], [0, 0, -3.32]]}, {"site": "O2", "mean": -2.43, "tensor": [[-2.03, 0, 0], [0, -3.04, 0], [0, 0, -2.22]]}, {"site": "S", "mean": -1.9, "tensor": [[-2.11, 0, 0], [0, -2.11, 0], [0, 0, -1.46]]}], "infrared_active_frequencies_cm-1": [59, 89, 106, 164, 170, 182, 192, 225, 230, 313, 401, 562, 633], "permittivity_that_each_adds": [0.01, 0.35, 0.89, 0.7, 0.8, 2.42, 0.85, 0.06, 1.17, 1.91, 0.64, 0.23, 0.19], "other_optical_frequencies_cm-1": [60, 92, 97, 115, 117, 169, 188, 206, 242, 252, 260, 260, 287, 313, 474, 562, 641], "highest_polar_longitudinal_frequency_cm-1": 687}, "ground_state": {"method": "r²SCAN", "program": "dft", "energy_above_hull_meV_per_atom": 15, "magnetic_order": "none"}, "notes_on_the_results": {"notes": ["The k-mesh may be coarse for the vibrations. It wasn't refined further, since a small error in their forces would change the static permittivity by under 4%.", "The least direct gap is only 1.19 eV in r²SCAN, whose gaps are usually too narrow, so the electronic permittivity and the figures that follow from it may be too large. In our tests r²SCAN's ε∞ was 7% above measurement in GaAs, but 29% in Cu₂O, whose band edge has d states.", "Of the 10.2 that the ions add to the mean permittivity, 2.42 comes from the vibration at 182 cm⁻¹ (kinetic energy 69% S and 22% Sr), 1.91 from that at 313 cm⁻¹ (84% O and 14% Ga) and 1.17 from that at 230 cm⁻¹ (74% O and 24% Ga). The lowest vibration that adds 0.1 or more is at 89 cm⁻¹ (56% Cu, 20% Sr and 13% S), and adds 0.35. The polar vibrations' mean frequency, weighted by what each adds and taken over inverse squares, is 179 cm⁻¹.", "The lowest optical vibration's kinetic energy is 68% Cu and 18% Sr, and the highest one's 88% O and 12% Ga.", "The structure's symmetry forbids piezoelectricity."]}, "run_times": {"this_property": ["r²SCAN DFPT Γ-point phonons, permittivity and Born charges with their ground state (16 atoms, 98 k-points, 98-point k-mesh for the density and further k-points of its own for the field's response): 64 s on 16 vCPUs (AMD EPYC)."]}}